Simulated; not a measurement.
{"formula": "Sc5In3", "space_group": "P6_3/mcm", "property": "magnetic ground state among collinear orders", "method": {"name": "r²SCAN", "program": "dft", "known_error": "On metals with no moment on V to Ni or in an f shell in our tests, it told rightly whether a magnet has a net moment or is an antiferromagnet in 4 of 7, gave moments to 7 of 18 that have no magnetic order, and made weak magnets' moments several times too large. Its competing phases and elements may have used any of our builds. Put on one zero, their energies agreed within 0.13 meV per atom in nine of ten, but about one magnetic run in fifty ended in another state."}, "structure": {"cell": {"a": 8.52, "c": 6.08}, "sites": [["Sc", "4d", "1/3", "2/3", 0], ["Sc", "6g", 0.236, 0, 0.25], ["In", "6g", 0.6002, 0, 0.25]], "relaxed_in": "r²SCAN", "starting_structure": "a calculated one from the Alexandria database"}, "values": {"magnetic_order": "none", "kind_of_order_is_decided_in_this_method": true, "net_moment_μB_per_formula_unit": 0.0}, "ground_state": {"method": "r²SCAN", "program": "dft", "energy_above_hull_meV_per_atom": 41}, "notes_on_the_results": {"notes": ["No lower state came from starting with parallel or opposed spins."]}}